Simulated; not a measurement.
{"material": "amorphous Ti₆₉Ge₂₁Hf₁₀ oxide", "family": "optical oxide films and glasses", "design": {"base": "Ti", "second": "Hf", "second_percent": 10, "third": "Ge", "third_percent": 21, "fourth": null, "fourth_percent": 0}, "nominal_atomic_percent": {"Ge": 7.0, "Hf": 3.33, "O": 66.67, "Ti": 23.0}, "method": "The learned potential PET-MAD-S 1.6 cooled 6 melts of about 100 atoms (starting temperature 2800 to 3200 K) at 63 to 71 K/ps, with its pressure corrected to DFT's, to 45% of their starting temperature, and then to 300 K in a few ps. r²SCAN+rVV10 then relaxed each glass's atoms and volume at 0 K. Springs kept the hot anions from pairing. So fast a quench leaves more disorder than a real glass has, and the composition may really crystallise or unmix. VASP then calculated the cells in r²SCAN+rVV10 at one k-point, without spin. A cell counts as relaxed if no force is over 0.15 eV/Å. A learned potential proposes how the ions follow a strain or a field, and directions in which it slides are pinned. That can leave one cell's modulus a fifth too high. The moduli are Voigt's averages, an upper bound. Neighbours are counted within 1.32 times the cation's usual distance to its three nearest anions, and their means are over the cations. The mean bond length averages each kind of bond's median. The formation energy is from the elements' crystals and molecules, whose runs had their own cutoff and k-meshes, with no correction. The electrons' responses are plain r²SCAN's. The spectrum is of independent electrons on a finer mesh, with the empty bands raised by HSE06's shift. Tauc's line is fitted where α is 30,000 to 200,000 per cm, and no gap is given where it ends well below the cells' lowest transitions. The index is at 633 nm, from ε∞ in a finite field, with that spectrum's dispersion.", "check_against_measurements": {"summary": "Against measurements on dense films and bulk glasses of oxides and oxynitrides, this method's mean error, and its root-mean-square error in a change, were: density 1% low and 5% (45 cases); Young's modulus 18% low and 21% (29 cases); index 1% high and 3% (34 cases); dielectric constant κ 3% low and 37% (76 cases); Tauc gap 13% low and 23% (31 cases, and 1 with no value). Over amorphous materials of all sorts, they were 1% high and 2% for 50 bond lengths, and 1% high and 13% for 53 coordination numbers. No formation energy or thermal conductivity was compared.", "properties": {"density": {"bar": "met", "least_change_taken_as_resolved": "12%"}, "Young's modulus": {"bar": "missed, with an error in a change of 21% (23% among films), against a bar of 11% and 64% for predicting no change", "least_change_taken_as_resolved": "26%"}, "refractive index": {"bar": "missed, with an error in a change of 4.1% among films, against a bar of 3.5% and 19% for predicting no change", "least_change_taken_as_resolved": "7%"}, "dielectric constant κ": {"bar": "missed, with an error in a change of 37% (45% among films), against a bar of 15% and 90% for predicting no change", "least_change_taken_as_resolved": "57%"}, "Tauc gap": {"bar": "missed, with an error in a change of 23%, against a bar of 9% and 39% for predicting no change", "least_change_taken_as_resolved": "26%"}, "mean bond length": {"bar": "missed, with an error in a change of 2.7% among films, against a bar of 2% and 22% for predicting no change", "least_change_taken_as_resolved": "4%"}, "mean coordination number": {"bar": "missed, with an error in a change of 13% (15% among films), against a bar of 10% and 69% for predicting no change", "least_change_taken_as_resolved": "17%"}}}, "density_g_per_cm3": {"mean": 4.564, "standard_error": 0.038, "cells": 6}, "youngs_modulus_gpa": {"mean": 110.967, "standard_error": 4.16, "cells": 6}, "refractive_index": {"mean": 2.211, "standard_error": 0.008, "cells": 4}, "static_dielectric_constant": {"mean": 20.689, "standard_error": 0.798, "cells": 4}, "tauc_gap_ev": {"mean": 4.192, "standard_error": 0.01, "cells": 4}, "mean_coordination": {"mean": 5.41, "standard_error": 0.043, "cells": 6}, "mean_bond_length_angstrom": {"mean": 1.93, "standard_error": 0.004, "cells": 6}, "formation_energy_ev_per_atom": {"mean": -2.993, "standard_error": 0.005, "cells": 6}, "reuss_lower_bound_on_youngs_modulus_gpa": 101.109, "neighbours": {"Ge": {"O": {"number": 4.452, "median_distance_angstrom": 1.783}}, "Hf": {"O": {"number": 6.7, "median_distance_angstrom": 2.119}}, "O": {"Ge": {"number": 0.468, "median_distance_angstrom": 1.783}, "Hf": {"number": 0.335, "median_distance_angstrom": 2.119}, "Ti": {"number": 1.902, "median_distance_angstrom": 1.933}}, "Ti": {"O": {"number": 5.514, "median_distance_angstrom": 1.933}}}, "spectrum": {"note": "Near and below the gap it includes the defect states that so fast a quench leaves.", "photon_energy_ev": [3.2, 3.7, 4.2, 4.7, 5.2, 5.7, 6.2, 6.7, 7.2], "epsilon_2": [0.0, 0.0, 0.036, 0.923, 3.25, 5.238, 5.554, 5.227, 5.072]}, "notes_on_the_results": {"remarks": ["HSE06's highest filled and lowest empty levels at Γ, which may be a defect's, lie 4.24, 4.36, 4.19, 4.18 eV apart in the cells. It puts the six levels on each side of the gap 1.21 eV further apart, on average, than r²SCAN does.", "Tauc's line is fitted to the cells' mean r²SCAN spectrum of independent electrons, raised by that much, where α is 30,000 to 200,000 cm⁻¹. α first reaches 10,000 cm⁻¹ at 4.35 eV and 100,000 cm⁻¹ at 4.80 eV.", "The cells' own indices are 2.211, 2.201, 2.197, 2.234, and those cells' mean density is 4.529 g/cm³."]}, "run_times": ["melt and quench on the learned potential PET-MAD-S 1.6 (with VASP's single points, to correct its pressure), 6 runs (99 to 102 atoms): 3,142 to 4,383 s each on 4 vCPUs (Intel Xeon).", "r²SCAN+rVV10 relaxation in VASP, 6 runs (99 to 102 atoms): 498 to 2,288 s each on 16 vCPUs (AMD EPYC, Intel Xeon).", "r²SCAN response to a field in VASP, 4 runs (99 to 102 atoms): 1,381 to 3,530 s each on 16 vCPUs (AMD EPYC, Intel Xeon).", "r²SCAN+rVV10 force constants in VASP, 4 runs (99 to 102 atoms): 928 to 1,408 s each on 16 vCPUs (AMD EPYC, Intel Xeon).", "r²SCAN+rVV10 elastic constants in VASP, 6 runs (99 to 102 atoms): 1,984 to 3,178 s each on 16 vCPUs (AMD EPYC, Intel Xeon).", "HSE06 levels in VASP, 4 runs (99 to 102 atoms): 222 to 483 s each on 16 vCPUs (AMD EPYC, Intel Xeon).", "r²SCAN optical spectrum in VASP, 4 runs (99 to 102 atoms): 877 to 1,246 s each on 16 vCPUs (AMD EPYC)."]}